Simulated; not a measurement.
{"formula": "CsLiInBr3", "space_group": "P2_1/m", "property": "spin–orbit splittings at the band edges", "method": {"name": "r²SCAN with spin–orbit coupling", "program": "dft", "known_error": "In our tests on 11 semiconductors with no atom heavier than tellurium, r²SCAN's split-off energies were typically 5% under the measured ones (in Carrier and Wei, arXiv:cond-mat/0403409), while its gaps are usually too narrow, and its spin splittings have had only one test against measurement (Sakano et al., arXiv:1205.3005)."}, "notes": ["The bands, and so the gap, were made self-consistent with spin–orbit coupling, with no atom moved.", "The crystal has an inversion, which with time reversal keeps every level twofold, so no band's spins are split.", "Coordinates of k are in the reciprocal axes of the conventional cell.", "The remaining notes are on the crystal's structure and ground state.", "The gap of a halide in r²SCAN+rVV10 is typically 25 to 35% too narrow, by our tests."], "structure": {"cell": {"a": 10.134, "b": 4.439, "c": 10.238, "beta": 96.77}, "sites": [["Cs", "2e", 0.1937, 0.25, 0.1484], ["Li", "2e", 0.5931, 0.25, 0.0961], ["In", "2e", 0.1814, 0.25, 0.6222], ["Br", "2e", 0.5156, 0.25, 0.8475], ["Br", "2e", 0.8389, 0.25, 0.1349], ["Br", "2e", 0.8898, 0.25, 0.6054]], "relaxed_in": "r²SCAN+rVV10", "starting_structure": "a calculated one from the Alexandria database"}, "values": {"r²SCAN_gap_without_the_coupling_eV": 3.31, "r²SCAN_gap_with_the_coupling_eV": 3.28, "valence_top_at": "near k = (0.01, 0.17, −0.01)", "conduction_bottom_at": "zone-boundary point k = (0.5, 0, −0.5)", "valence_spin_splitting_meV": 0, "valence_spin_splitting_coefficient_α_eV_Å": 0, "conduction_spin_splitting_meV": 0, "conduction_spin_splitting_coefficient_α_eV_Å": 0}, "ground_state": {"method": "r²SCAN+rVV10", "program": "dft", "energy_above_hull_meV_per_atom": 69, "magnetic_order": "none"}, "notes_on_the_results": {"notes": ["Without the coupling, neither edge is a threefold level that lies clear of the other bands, so no split-off energy is given."]}, "run_times": {"this_property": ["r²SCAN single point, 2 runs (12 atoms): 9 s (24 k-points) and 18 s (90 k-points) on 4 vCPUs (Intel Xeon).", "r²SCAN single point with band energies (12 atoms, 24 k-points, bands at 73 k-points): 5 s on 16 vCPUs (AMD EPYC).", "r²SCAN single point with band energies (12 atoms, 24 k-points, bands at 24 k-points): 16 s on 4 vCPUs (Intel Xeon).", "r²SCAN+SOC single point with band energies (12 atoms, 24 k-points, with a search for the band edges over many further k-points): 10 s on 16 vCPUs (Intel Xeon).", "Together these used 6.9 vCPU-minutes."]}}